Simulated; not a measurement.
{"formula": "GaP", "crystal": "GaP", "space_group": "F-43m", "property": "how much a point defect lowers the lattice thermal conductivity", "of": {"defect": "As on P's site", "site": "4c (0.25, 0.25, 0.25)", "charge": 0, "unpaired_electrons": 0, "guest's_distance_from_that_site_in_r²SCAN_Å": 0.0, "masses_amu": {"As": 74.9, "P": 31.0}, "1e20_per_cm3_as_percent_of_the_atoms": 0.2}, "series": ["Defects on P's site in GaP, at a charge of 0, as scatterers of heat", "As on P's site in GaP, at each charge, as a scatterer of heat", "As on P's site in different crystals, at a charge of 0, as a scatterer of heat"], "method": {"programs": "VASP 6.6.1 for the forces, phono3py 4.13 for three-phonon scattering and the Boltzmann equation, FourPhonon 1.3 for four-phonon scattering, and our own scripts for the sum over the three lowest branches, isotope scattering (by Tamura's formula), relaxations, force constants and T-matrix", "steps": ["The defect's spin and starting structure were taken from a separate search of ours in VASP, among several structures. By that search's energies in r²SCAN, set against HSE06's band edges, this is its stable charge for Fermi levels from 0 to 2.26 eV above the valence-band top, in a gap of 2.26 eV.", "It was relaxed in r²SCAN in supercells of 64 and 216 sites, and from r²SCAN's structure in HSE06 and in PBEsol in 64, each at that method's own lattice constants. Since one k-point can distort a defect in the small supercell, r²SCAN relaxed it there with 4 symmetric ones, and the force that one alone then leaves was taken out of the other two methods' relaxations. Its distances and stretching constants are given for the large supercell in r²SCAN, and for the small one in the other two.", "In each of those, force constants were calculated for the guest and its first neighbours, and for any far-moved or spin-bearing atoms and their neighbours, by moves of ±0.02 Å, with symmetry used for equivalent atoms. In r²SCAN's small supercell that was done for the nearest 17 atoms, out to about the second neighbours, and every method takes the outer ones' part from there. HSE06 and PBEsol take the change from the small supercell to the large one from r²SCAN. Further out, to about 11 Å, the change in the force constants comes from the defect's strain and the pure crystal's third-order constants.", "Each phonon's rate of scattering is the T-matrix's, which holds to all orders for one defect in an endless crystal (after Mingo and others, 2010). It's averaged over the defect's orientations, multiplied by the concentration, and added to the phonon's other rates. A rate that is given for a frequency is a weighted mean over the phonons within about 12% of it, each scaled to it as the fourth power (or within about 20% and as the square, for the pure crystal's). So near a sharp resonance it can be far from the rate at that very frequency. Mass and bonds interfere, so their separate parts don't add up to the whole. A resonance here is a frequency at which one scattering channel's phase shift rises through an odd multiple of π/2, where that channel scatters as strongly as it can. It may be sharp or very broad, and is counted only if the shift goes on by at least 0.1π before it falls back. The shifts are found with the crystal's spectrum smoothed over about 0.2% of its highest frequency, so a resonance that needs a sharper feature of that spectrum, such as a flat band's edge, isn't counted. In 200 tests on coarser grids of frequencies and wavevectors, 96% gave the same result within 3%. In the others the lowest resonance moved by up to 60%, or was found on only one grid.", "The pure crystal was relaxed in each method, at 0 K and with no thermal expansion. HSE06's was relaxed in r²SCAN with the hybrid's change in the forces and stress added, as found in a supercell of 64 atoms.", "Its harmonic force constants come from moving each atom by ±0.02 Å, in r²SCAN in a supercell of 216 atoms. HSE06's and PBEsol's are those, plus the method's own difference from r²SCAN in 64 atoms. Each supercell has one k-point, away from Γ, and a cutoff of 420 eV. The host's Ga has its d shell in the PAW core. The dipoles' long-range part has VASP's Born charges in PBEsol, and the electronic permittivity in r²SCAN from our DFT code. It's multiplied by 1.02 in HSE06 and 0.89 in PBEsol, as fitted to their distant force constants.", "Its third- and fourth-order constants were fitted to the forces in small, randomly shaken supercells, in r²SCAN and in PBEsol. HSE06 has no fit of its own. It takes r²SCAN's, with the third order multiplied by 1.01, the ratio of the two methods' cubic forces in one shaken supercell.", "The conductivity is the lattice's alone, with three-phonon, four-phonon and natural isotope scattering, and is a mean over directions unless one is named. Relaxation times were summed over a mesh of 29,791 wavevectors, except in the three lowest branches, which our own script summed over 6,000 distinct ones that crowd towards Γ. There the three- and four-phonon rates are interpolated, with the three-phonon ones near Γ calculated on meshes two and four times as fine. For longer waves than were calculated, both are taken to fall as the square of the frequency. What the full solution of the Boltzmann equation adds to the relaxation times' result was taken from a mesh of 9,261 wavevectors, and the tunnelling between branches was added."], "known_error": "This method missed our pass mark against measurements at 300 K. For 11 impurities that give few free carriers, r²SCAN's added thermal resistivity is typically off by a factor of 1.6, either way, where the mark was 1.5. The worst three are off by 2.5 to 3, and the conductivity itself typically by 22%. Of 21 pairs of their samples that differ clearly, 15 are in the right order. A twelfth impurity gave no result. The change in the force constants is cut off beyond the nearest atoms, in every method alike. Against r²SCAN's own forces for a frozen sound wave, on ten dopants, that put the bonds' part of the scattering off by about 10% in the middle of the acoustic band, and by a typical factor of 1.5 (2.7 at worst) at the lowest frequencies tested, either way. Against published calculations of 12 defects, r²SCAN's added resistivity is within 40% for nine. For three shallow dopants it's about two to four times smaller than theirs, which we haven't explained."}, "results": {"r²SCAN": {"mean_conductivity_at_300_K_W_per_m_K": {"pure": 103, "1e17 per cm³": 103, "1e18 per cm³": 102, "1e19 per cm³": 95.0, "1e20 per cm³": 66.0, "1e21 per cm³": 31.9}, "defects_per_cm3_that_lower_it_by": {"a tenth": 1.4e+19, "half": 2.4e+20}, "with_1e20_defects_per_cm3": {"fall_at_300_K_percent": 36, "added_thermal_resistivity_at_300_K_m_K_per_kW": 5.4, "conductivity_at_300_K_with_part_of_the_scattering_W_per_m_K": {"the change of mass alone": 71.6, "the change of the bonds alone": 99.6}, "other_conductivities_W_per_m_K": {"at 200 K": {"pure": 173, "with_defects": 98.4}, "at 400 K": {"pure": 71.1, "with_defects": 49.9}, "at 600 K": {"pure": 42.1, "with_defects": 33.1}, "with boundaries that limit free paths to 20 nm, at 300 K": {"pure": 8.03, "with_defects": 7.31}, "with boundaries that limit free paths to 100 nm, at 300 K": {"pure": 22.3, "with_defects": 17.8}, "with boundaries that limit free paths to 1000 nm, at 300 K": {"pure": 58.9, "with_defects": 39.4}}, "below_which_half_of_the_heat_is_carried_by_relaxation_times_at_300_K": {"frequency_THz": {"pure": 2.1}, "free_path_nm": {"pure": 770}}, "mean_scattering_rates_of_phonons_at_300_K_per_ns": {"0.5 THz": {"by_the_defects": 0.0038, "by_their_mass_alone": 0.0037, "by_their_bonds_alone": 0.00012, "in_the_pure_crystal": 0.77}, "1 THz": {"by_the_defects": 0.072, "by_their_mass_alone": 0.067, "by_their_bonds_alone": 0.0022, "in_the_pure_crystal": 5.0}, "1.5 THz": {"by_the_defects": 0.51, "by_their_mass_alone": 0.45, "by_their_bonds_alone": 0.016, "in_the_pure_crystal": 3.6}, "2 THz": {"by_the_defects": 3.3, "by_their_mass_alone": 2.3, "by_their_bonds_alone": 0.095, "in_the_pure_crystal": 3.9}, "3 THz": {"by_the_defects": 28, "by_their_mass_alone": 15, "by_their_bonds_alone": 3.5, "in_the_pure_crystal": 28}, "4 THz": {"by_the_defects": 11, "by_their_mass_alone": 5.8, "by_their_bonds_alone": 2.6, "in_the_pure_crystal": 160}}}, "lowest_resonance": "none up to 4.2 THz, below which over 90% of the pure crystal's heat is carried", "the_guest's_neighbours": [{"to": "4 Ga", "distance_Å": 2.43, "stretching_constant_eV_per_Å2": 6.6}], "P's_neighbours_in_the_pure_crystal": [{"to": "4 Ga", "distance_Å": 2.37, "stretching_constant_eV_per_Å2": 6.4}], "principal_stiffnesses_against_moving_that_atom_alone_eV_per_Å2": {"As": [12.7, 12.7, 12.7], "P in the pure crystal": [13.1, 13.1, 13.1]}}, "HSE06": {"mean_conductivity_at_300_K_W_per_m_K": {"pure": 113, "1e17 per cm³": 113, "1e18 per cm³": 112, "1e19 per cm³": 104, "1e20 per cm³": 71.5, "1e21 per cm³": 34.0}, "defects_per_cm3_that_lower_it_by": {"a tenth": 1.3e+19, "half": 2.3e+20}, "with_1e20_defects_per_cm3": {"fall_at_300_K_percent": 37, "added_thermal_resistivity_at_300_K_m_K_per_kW": 5.1, "conductivity_at_300_K_with_part_of_the_scattering_W_per_m_K": {"the change of mass alone": 77.2, "the change of the bonds alone": 110}, "other_conductivities_W_per_m_K": {"at 200 K": {"pure": 189, "with_defects": 106}, "at 400 K": {"pure": 78.3, "with_defects": 54.3}, "at 600 K": {"pure": 46.7, "with_defects": 36.3}, "with boundaries that limit free paths to 20 nm, at 300 K": {"pure": 8.41, "with_defects": 7.65}, "with boundaries that limit free paths to 100 nm, at 300 K": {"pure": 23.6, "with_defects": 18.8}, "with boundaries that limit free paths to 1000 nm, at 300 K": {"pure": 63.2, "with_defects": 42.1}}, "below_which_half_of_the_heat_is_carried_by_relaxation_times_at_300_K": {"frequency_THz": {"pure": 2.1}, "free_path_nm": {"pure": 840}}, "mean_scattering_rates_of_phonons_at_300_K_per_ns": {"0.5 THz": {"by_the_defects": 0.0037, "by_their_mass_alone": 0.0036, "by_their_bonds_alone": 9.6e-05, "in_the_pure_crystal": 0.75}, "1 THz": {"by_the_defects": 0.069, "by_their_mass_alone": 0.065, "by_their_bonds_alone": 0.0018, "in_the_pure_crystal": 4.4}, "1.5 THz": {"by_the_defects": 0.48, "by_their_mass_alone": 0.43, "by_their_bonds_alone": 0.014, "in_the_pure_crystal": 3.4}, "2 THz": {"by_the_defects": 3.0, "by_their_mass_alone": 2.2, "by_their_bonds_alone": 0.077, "in_the_pure_crystal": 3.5}, "3 THz": {"by_the_defects": 27, "by_their_mass_alone": 15, "by_their_bonds_alone": 2.7, "in_the_pure_crystal": 24}, "4 THz": {"by_the_defects": 11, "by_their_mass_alone": 5.9, "by_their_bonds_alone": 2.4, "in_the_pure_crystal": 120}}}, "lowest_resonance": "none up to 4.2 THz, below which over 90% of the pure crystal's heat is carried", "the_guest's_neighbours": [{"to": "4 Ga", "distance_Å": 2.42, "stretching_constant_eV_per_Å2": 7.0}], "P's_neighbours_in_the_pure_crystal": [{"to": "4 Ga", "distance_Å": 2.37, "stretching_constant_eV_per_Å2": 6.7}], "principal_stiffnesses_against_moving_that_atom_alone_eV_per_Å2": {"As": [13.2, 13.2, 13.2], "P in the pure crystal": [13.5, 13.5, 13.5]}}, "PBEsol": {"mean_conductivity_at_300_K_W_per_m_K": {"pure": 98.3, "1e17 per cm³": 98.2, "1e18 per cm³": 97.3, "1e19 per cm³": 89.7, "1e20 per cm³": 61.8, "1e21 per cm³": 30.8}, "defects_per_cm3_that_lower_it_by": {"a tenth": 1.2e+19, "half": 2.3e+20}, "with_1e20_defects_per_cm3": {"fall_at_300_K_percent": 37, "added_thermal_resistivity_at_300_K_m_K_per_kW": 6.0, "conductivity_at_300_K_with_part_of_the_scattering_W_per_m_K": {"the change of mass alone": 67.9, "the change of the bonds alone": 94.3}, "other_conductivities_W_per_m_K": {"at 200 K": {"pure": 168, "with_defects": 93.2}, "at 400 K": {"pure": 66.4, "with_defects": 46.2}, "at 600 K": {"pure": 38.3, "with_defects": 30.2}, "with boundaries that limit free paths to 20 nm, at 300 K": {"pure": 8.13, "with_defects": 7.37}, "with boundaries that limit free paths to 100 nm, at 300 K": {"pure": 22.0, "with_defects": 17.4}, "with boundaries that limit free paths to 1000 nm, at 300 K": {"pure": 56.3, "with_defects": 37.1}}, "below_which_half_of_the_heat_is_carried_by_relaxation_times_at_300_K": {"frequency_THz": {"pure": 2.0}, "free_path_nm": {"pure": 760}}, "mean_scattering_rates_of_phonons_at_300_K_per_ns": {"0.5 THz": {"by_the_defects": 0.0047, "by_their_mass_alone": 0.0045, "by_their_bonds_alone": 0.00018, "in_the_pure_crystal": 0.88}, "1 THz": {"by_the_defects": 0.093, "by_their_mass_alone": 0.085, "by_their_bonds_alone": 0.0034, "in_the_pure_crystal": 3.4}, "1.5 THz": {"by_the_defects": 0.76, "by_their_mass_alone": 0.62, "by_their_bonds_alone": 0.028, "in_the_pure_crystal": 3.5}, "2 THz": {"by_the_defects": 7.4, "by_their_mass_alone": 4.1, "by_their_bonds_alone": 0.21, "in_the_pure_crystal": 5.6}, "3 THz": {"by_the_defects": 21, "by_their_mass_alone": 12, "by_their_bonds_alone": 6.2, "in_the_pure_crystal": 32}, "4 THz": {"by_the_defects": 13, "by_their_mass_alone": 6.4, "by_their_bonds_alone": 4.0, "in_the_pure_crystal": 110}}}, "lowest_resonance": "none up to 4 THz, below which over 90% of the pure crystal's heat is carried", "the_guest's_neighbours": [{"to": "4 Ga", "distance_Å": 2.43, "stretching_constant_eV_per_Å2": 6.7}], "P's_neighbours_in_the_pure_crystal": [{"to": "4 Ga", "distance_Å": 2.37, "stretching_constant_eV_per_Å2": 6.5}], "principal_stiffnesses_against_moving_that_atom_alone_eV_per_Å2": {"As": [12.2, 12.2, 12.2], "P in the pure crystal": [12.5, 12.5, 12.5]}}}, "agreement": "At 300 K, 1e20 of these defects per cm³ lower the mean conductivity by 36% in r²SCAN, 37% in HSE06 and 37% in PBEsol. So the methods agree closely on the added resistivity, whose largest value is 1.17 times the smallest. Beside that of the P that it replaces, the guest's mean stiffness is 2% lower in r²SCAN, 2% lower in HSE06 and 3% lower in PBEsol. In every method the change of mass alone scatters more than that of the bonds. None of them has a resonance in the range that was searched.", "structure": {"host": {"cell_in_Å": {"r²SCAN": {"a": 5.467}, "HSE06": {"a": 5.463}, "PBEsol": {"a": 5.474}}, "sites_in_r²SCAN": [["Ga", "4a", 0.0, 0.0, 0.0], ["P", "4c", 0.25, 0.25, 0.25]], "starting_structure": "a measured one from the Crystallography Open Database"}, "the_guest's_place_in_r²SCAN_as_fractions_of_the_cell": [0.25, 0.25, 0.25], "nearby_atoms_in_r²SCAN_in_Å_from_the_guest_with_x_along_a_and_y_in_the_plane_of_a_and_b": [["As", 0.0, 0.0, 0.0], ["Ga", -1.4, -1.4, -1.4], ["Ga", 1.4, 1.4, -1.4], ["Ga", 1.4, -1.4, 1.4], ["Ga", -1.4, 1.4, 1.4], ["P", 2.75, 2.75, 0.0], ["P", -2.75, -2.75, 0.0], ["P", -2.75, 0.0, -2.75], ["P", 0.0, 2.75, -2.75], ["P", 2.75, 0.0, 2.75], ["P", 0.0, -2.75, 2.75], ["P", 2.75, -2.75, 0.0], ["P", 0.0, -2.75, -2.75], ["P", 2.75, 0.0, -2.75], ["P", -2.75, 2.75, 0.0], ["P", -2.75, 0.0, 2.75], ["P", 0.0, 2.75, 2.75]]}, "notes": {"on all the methods": ["These values are for this defect alone, spread at random, with no clusters or precipitates. The higher concentrations may be far more than the crystal can dissolve.", "Spin–orbit coupling is left out.", "In r²SCAN, the added resistivity at 1e20 per cm³ changes by under 0.1% without the finest mesh of wavevectors, by relaxation times, and by 0.58% if the second neighbours' own force constants come from the strain alone.", "The pure crystal's own force constants and scattering rates were calculated once beforehand, in 113 core-hours, which the runs below leave out."]}, "run_times": ["r²SCAN relaxation in VASP, 2 runs (64 to 216 atoms): 210 to 565 s each on 32 vCPUs (AMD EPYC, Intel Xeon).", "r²SCAN relaxation in VASP (64 atoms): 67 s on 16 vCPUs (AMD EPYC).", "r²SCAN force constants in VASP (64 atoms): 584 s on 16 vCPUs (AMD EPYC).", "the change in the force constants, and the supercell's stability, 4 runs: 1 to 2 s each on 4 vCPUs (AMD EPYC).", "r²SCAN force constants in VASP, 2 runs (216 atoms): 707 to 1,047 s each on 32 vCPUs (AMD EPYC, Intel Xeon).", "the T-matrix, and the Boltzmann equation in phono3py, 3 runs: 280 to 407 s each on 16 vCPUs (AMD EPYC, Intel Xeon).", "the scattering's phase shifts, for any resonances, 3 runs: 63 to 113 s each on 16 vCPUs (AMD EPYC).", "HSE06 relaxation in VASP (64 atoms): 205 s on 16 vCPUs (Intel Xeon).", "HSE06 force constants in VASP (64 atoms): 1,143 s on 16 vCPUs (AMD EPYC).", "PBEsol relaxation in VASP (64 atoms): 48 s on 16 vCPUs (AMD EPYC).", "PBEsol force constants in VASP (64 atoms): 144 s on 16 vCPUs (AMD EPYC)."]}